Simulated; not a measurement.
{"property": "formation energy and charge levels of a defect in a 2D semiconductor or insulator", "host": "monolayer WSe₂ (2H)", "formula": "WSe2", "defect": "Sn on a site of Se", "symbol": "Sn_Se", "series": ["Atoms on a site of Se, in monolayer WSe₂, with what is put in changing", "Monolayers with Sn on the site of an anion, with the host changing"], "method": "Plane-wave PAW DFT in our DFT code, on a free-standing monolayer that repeats only in its plane, with no symmetry and no vibrations. r²SCAN+rVV10 made 68 rough relaxations in a cell of 48 sites at one k-point, from different sites, remade bonds, random moves and net spins, and from the lowest neutral shapes among 120 relaxations in the learned potential PET-MAD and in another. r²SCAN+rVV10 relaxed the lowest few at each charge in the main cell of 108 sites at Γ, and HSE06, which has no dispersion here, relaxed the lowest few of those, and each charge's shape at the next. r²SCAN+rVV10 also tried HSE06's lowest. rev-vdW-DF2 relaxed only r²SCAN+rVV10's lowest, or failing that HSE06's. Each of these three functionals has its own lattice, which is held. Forces were brought under 0.025 eV/Å. The charges from −2 to +2 were tried. The screened hybrid is a single point on HSE06's structure. It is r²SCAN with a share of exact exchange that follows the sheet's calculated screening, from 6% at short range to 100% at long range. Spin–orbit coupling is only in the values that name it, which are single points with any moment along the normal. Each listed charge's lowest state in the main cell was tested by our DFT code's search for lower electronic states. A charged cell is corrected to a lone defect by our own form of the dielectric-slab correction (after Komsa and others, Phys. Rev. X 4, 031044), with r²SCAN+rVV10's static polarisabilities and the far atoms' potentials.", "lab_check_and_known_error": "This kind missed its lab check for levels, sites and ionisation energies, and passed it for the type of doping. The levels were measured by tunnelling in Mo and W dichalcogenides on substrates, while these sheets are free, and are themselves uncertain by 0.1 to 0.35 eV. With spin–orbit shifts added, HSE06's one-electron levels missed 21 measured depths by 0.30 eV on average (14% of the gap, against a mark of 10%), mostly by being shallower, and ordered 87% of clearly different pairs rightly. Its charge transition levels missed 12 by 0.29 eV (15%), the screened hybrid's by 0.27 (14%), and both ordered only 55% rightly. HSE06 had the measured type of doping in 24 of 26 cases, and the site, shape or spin in 10 of 14, some of them measured on thicker crystals, and two hosts' ionisation energies missed by 3% on average. Before doubtful measurements were set aside those were 25 of 29, 10 of 15 and, for three hosts, 6%. No formation energy was checked against a measurement. In r²SCAN+rVV10, and mostly in Mo and W dichalcogenides, a cell about twice as large moved formation energies and levels by 0.02 eV on average (under 1% of the mean energy or gap), though a shallow carrier's can move by 0.2. In that functional VASP repeated 49 formation energies to 0.02 eV on average (0.7% of their mean size), and 99 levels to under 0.01 eV (0.3% of the gap). In 59 cases from across this kind, a search with three times the starts found an HSE06 state that was over 0.1 eV lower (4% of a typical gap) at 10 of 195 charges, by up to 0.85 eV, though at none in a Mo or W dichalcogenide.", "definitions": "A defect counts as named while its guests stay near their sites and no other atom leaves its own by most of a bond. Other defects of the same atoms, such as swaps, weren't searched in full. Charge transition levels are thermodynamic, between the lowest shapes and spins found at each charge, and include the weakly screened energy of charging a sheet in vacuum. Of the band gaps, only the screened hybrid's and G₀W₀'s have that energy too, so a level just beyond another method's edge (a negative depth) can be inside a free sheet's gap. The screened hybrid's depths can be a few tenths of an eV too large, as its gap is mostly wider than G₀W₀'s and lacks spin–orbit coupling. A substrate or a dielectric would narrow the gap, and make donors and acceptors shallower. A carrier spreads over the cell if its mean weight on the outer half of the atoms is over 60% of that on all. A charge that is only such a carrier isn't counted, and a method that doesn't hold a charge has no value for its levels. A defect that is positive at mid-gap acts as a donor, and one that is negative as an acceptor, while a neutral one may still be a deep trap. There two charges are given where a level lies within 0.1 eV, and a neutral defect's spread carrier counts as given up. The screening length is 2π times the in-plane polarisability. One-electron levels are Kohn–Sham eigenvalues above that method's valence band, aligned by the far atoms with no charge correction. They're among the ten bands on either side of the last filled one, less those that spread over the cell. Without spin or spin–orbit coupling each holds two electrons. HSE06's solid reservoirs have r²SCAN+rVV10's cells, which are scaled to its own minimum unless they hold layers, chains or molecules. In a limit that is rich in one of the host's elements, the monolayer sets the other's, and no further compound is considered. A method in which the monolayer is unstable against its elements has no such limits. Heights count from the bent sheet, and nearest atoms are in Å from the defect's middle, with z along the normal. Moments are Hirshfeld's. A small v is a vacancy.", "notes": ["In r²SCAN+rVV10 the level to the charge +2 lies well inside the valence band, and isn't listed.", "In the screened hybrid the charge -2 is stable over less than 0.15 eV, which is within the method's error."], "host_values": {"lattice_constants_Å": {"HSE06": [3.287], "r²SCAN+rVV10": [3.299], "rev-vdW-DF2": [3.304]}, "bonds_in_HSE06_Å": {"W–Se": [2.52]}, "band_gap_eV": {"HSE06": 2.08, "screened hybrid": 2.58, "r²SCAN+rVV10": 1.7, "rev-vdW-DF2": 1.6, "r²SCAN+rVV10 with spin–orbit coupling": 1.41, "G₀W₀ from r²SCAN, on HSE06's structure": 2.35}, "valence_band_from_the_vacuum_eV": {"HSE06": -5.47, "screened hybrid": -5.77, "r²SCAN+rVV10": -5.34, "rev-vdW-DF2": -5.31, "r²SCAN+rVV10 with spin–orbit coupling": -5.09}, "static_screening_length_in_r²SCAN+rVV10_Å": 44.1, "formation_energy_eV_per_formula_unit": {"HSE06": -1.94, "r²SCAN+rVV10": -1.62, "rev-vdW-DF2": -1.48}}, "formation_energy_when_neutral_eV": {"from α-Sn and solid Se (P3_121)": {"HSE06": 3.22, "r²SCAN+rVV10": 3.15, "rev-vdW-DF2": 2.87}, "on the two limits": "They are lower bounds, since a guest's own compounds with the host's elements may form first, which can raise them by several eV.", "W-rich, with Sn from α-Sn": {"HSE06": 2.25, "r²SCAN+rVV10": 2.34, "rev-vdW-DF2": 2.13}, "Se-rich, with Sn from α-Sn": {"HSE06": 3.22, "r²SCAN+rVV10": 3.15, "rev-vdW-DF2": 2.87}}, "charge_with_the_Fermi_level_at_mid_gap": {"HSE06": "0", "screened hybrid": "0", "r²SCAN+rVV10": "0", "rev-vdW-DF2": "0"}, "charges_stable_within_the_gap": {"HSE06": [1, 0, -1], "screened hybrid": [1, 0, -1, -2]}, "charge_transition_levels": [{"transition": "(+1/0)", "from_the_vacuum_eV": {"HSE06": -5.29, "screened hybrid": -5.33, "r²SCAN+rVV10": -5.32, "rev-vdW-DF2": -5.26, "r²SCAN+rVV10 with spin–orbit coupling": -5.28}, "above_the_valence_band_eV": {"HSE06": 0.18, "screened hybrid": 0.44, "r²SCAN+rVV10": 0.02, "rev-vdW-DF2": 0.05, "r²SCAN+rVV10 with spin–orbit coupling": -0.19}, "below_the_conduction_band_eV": {"HSE06": 1.89, "screened hybrid": 2.14, "r²SCAN+rVV10": 1.68, "rev-vdW-DF2": 1.55, "r²SCAN+rVV10 with spin–orbit coupling": 1.61}}, {"transition": "(0/-1)", "from_the_vacuum_eV": {"HSE06": -4.2, "screened hybrid": -4.22, "r²SCAN+rVV10": -4.26, "rev-vdW-DF2": -4.32, "r²SCAN+rVV10 with spin–orbit coupling": -4.24}, "above_the_valence_band_eV": {"HSE06": 1.27, "screened hybrid": 1.54, "r²SCAN+rVV10": 1.09, "rev-vdW-DF2": 1.0, "r²SCAN+rVV10 with spin–orbit coupling": 0.85}, "below_the_conduction_band_eV": {"HSE06": 0.8, "screened hybrid": 1.03, "r²SCAN+rVV10": 0.62, "rev-vdW-DF2": 0.6, "r²SCAN+rVV10 with spin–orbit coupling": 0.56}}, {"transition": "(-1/-2)", "from_the_vacuum_eV": {"HSE06": -3.26, "screened hybrid": -3.28, "r²SCAN+rVV10": -3.32, "rev-vdW-DF2": -3.37, "r²SCAN+rVV10 with spin–orbit coupling": -3.31}, "above_the_valence_band_eV": {"HSE06": 2.21, "screened hybrid": 2.49, "r²SCAN+rVV10": 2.03, "rev-vdW-DF2": 1.95, "r²SCAN+rVV10 with spin–orbit coupling": 1.78}, "below_the_conduction_band_eV": {"HSE06": -0.13, "screened hybrid": 0.09, "r²SCAN+rVV10": -0.32, "rev-vdW-DF2": -0.35, "r²SCAN+rVV10 with spin–orbit coupling": -0.37}}], "agreement_of_the_methods": "HSE06, r²SCAN+rVV10 and rev-vdW-DF2 agree on the sign of the formation energy from the elements, and span 0.35 eV, or 11% of the largest. HSE06, screened hybrid, r²SCAN+rVV10 and rev-vdW-DF2 agree on its charge at mid-gap. From the vacuum, the 4 functionals' (+1/0) levels span 0.07 eV, or 3% of HSE06's gap. From the vacuum, the 4 functionals' (0/-1) levels span 0.12 eV, or 6% of HSE06's gap. From the vacuum, the 4 functionals' (-1/-2) levels span 0.11 eV, or 5% of HSE06's gap.", "states": [{"charge": 1, "method": "HSE06", "net_spin_μB": 1, "structure": "One Sn lies 0.73 Å outwards from a site of Se, with 3 W at 3.03 Å.", "largest_moments_μB": ["W 0.41", "Sn 0.16", "W 0.08", "W 0.07"], "Bader_charges_e": ["Sn +0.55"], "one_electron_levels_in_the_gap_eV": {"HSE06": ["0.07: up, filled, 61% on W, 29% on Se, 10% on Sn", "0.84: up, empty, 54% on W, 29% on Se, 17% on Sn", "0.88: down, empty, 54% on W, 28% on Se, 18% on Sn", "0.92: down, empty, 53% on W, 28% on Se, 18% on Sn"], "r²SCAN+rVV10 with spin–orbit coupling": ["0.29: empty", "0.32: empty", "0.36: empty"]}, "charge_correction_eV": 0.75, "nearest_atoms": ["Sn 0.00 0.00 2.33", "W 0.10 -1.81 -0.10", "W 1.62 0.81 -0.10", "W -1.58 0.91 -0.11", "Se 1.62 2.72 1.61", "Se -1.55 -2.77 1.61", "Se 1.68 -2.81 1.62", "Se 3.27 -0.05 1.62", "Se -1.60 2.77 1.62", "Se -3.21 -0.01 1.62", "Se 0.02 -0.01 -1.82"]}, {"charge": 0, "method": "HSE06", "net_spin_μB": 2, "structure": "One Sn lies 0.62 Å outwards from a site of Se, with 3 W at 2.97 Å.", "largest_moments_μB": ["W 0.40", "W 0.40", "W 0.40", "Sn 0.31"], "Bader_charges_e": ["Sn +0.41"], "one_electron_levels_in_the_gap_eV": {"HSE06": ["0.22 (×2): up, filled, 58% on W, 30% on Se, 13% on Sn", "1.19 (×2): down, empty, 54% on W, 27% on Se, 19% on Sn"], "r²SCAN+rVV10 with spin–orbit coupling": ["0.03: filled", "0.09: filled", "0.59 (×2): empty"]}, "nearest_atoms": ["Sn 0.00 0.00 2.24", "W 0.00 -1.85 -0.07", "W -1.61 0.93 -0.07", "W 1.61 0.93 -0.07", "Se -1.62 2.81 1.63", "Se 1.62 -2.80 1.63", "Se 3.24 0.00 1.63", "Se 1.62 2.81 1.63", "Se -3.24 0.00 1.63", "Se -1.62 -2.80 1.63", "Se 0.00 0.00 -1.75"], "next_states_found": [{"higher_by_eV": {"HSE06": 0.08}, "net_spin_μB": 0, "structure": "One Sn lies 0.63 Å outwards and 0.11 Å sideways from a site of Se, with 3 W at 2.93 and 2.98 (×2) Å."}]}, {"charge": -1, "method": "HSE06", "net_spin_μB": 1, "structure": "One Sn lies 0.53 Å outwards and 0.05 Å sideways from a site of Se, with 3 W at 2.90 Å.", "largest_moments_μB": ["W 0.33", "W 0.30", "Sn 0.15", "W -0.06"], "Bader_charges_e": ["Sn +0.28"], "one_electron_levels_in_the_gap_eV": {"HSE06": ["0.53 (×2): up, filled, 57% on W, 28% on Se, 15% on Sn", "0.65: down, filled, 56% on W, 27% on Se, 16% on Sn", "1.43: down, empty, 55% on W, 27% on Se, 18% on Sn"], "r²SCAN+rVV10 with spin–orbit coupling": ["0.32: filled", "0.35: filled", "0.42: filled", "0.82: empty"]}, "charge_correction_eV": 0.77, "nearest_atoms": ["Sn 0.00 0.00 2.17", "W 1.58 1.02 -0.04", "W -1.58 1.03 -0.04", "W 0.01 -1.87 -0.03", "Se 3.22 0.05 1.64", "Se -3.22 0.05 1.64", "Se 1.61 2.89 1.65", "Se -1.61 2.89 1.65", "Se -1.62 -2.80 1.65", "Se 1.63 -2.80 1.65", "Se 0.00 0.03 -1.70"]}, {"charge": -2, "method": "HSE06", "net_spin_μB": 0, "structure": "One Sn lies 0.44 Å outwards from a site of Se, with 3 W at 2.84 Å.", "Bader_charges_e": ["Sn +0.15"], "one_electron_levels_in_the_gap_eV": {"HSE06": ["0.38: filled, 51% on Sn, 33% on W, 16% on Se", "0.86 (×2): filled, 57% on W, 27% on Se, 16% on Sn"], "r²SCAN+rVV10 with spin–orbit coupling": ["0.11 (×2): filled", "0.64 (×4): filled"]}, "charge_correction_eV": 3.08, "nearest_atoms": ["Sn 0.00 0.00 2.10", "W 1.65 0.95 -0.01", "W 0.00 -1.90 -0.01", "W -1.65 0.95 -0.01", "Se 1.64 -2.83 1.66", "Se 3.27 0.00 1.66", "Se 1.64 2.83 1.66", "Se -3.27 0.00 1.66", "Se -1.63 -2.83 1.66", "Se -1.63 2.83 1.66", "Se 0.00 0.00 -1.64"]}], "lowest_neutral_shapes_of_the_search": [{"method": "r²SCAN+rVV10, roughly, in the small cell", "above_the_lowest_eV": 0.0, "net_spin_μB": 2, "structure": "One Sn lies 0.62 Å outwards from a site of Se, with 3 W at 2.96 Å."}, {"method": "r²SCAN+rVV10, roughly, in the small cell", "above_the_lowest_eV": 1.09, "net_spin_μB": 0, "structure": "One Sn lies 0.09 Å inwards from a site of Se, with 3 W at 2.64 Å and 1 Se at 2.98 Å."}], "run_times": ["r²SCAN+rVV10 single point in our DFT code (48 atoms): 18 s on 4 vCPUs (AMD EPYC).", "r²SCAN+rVV10 rough relaxations of the search, up to eight in turn, in our DFT code, 16 runs (48 atoms): 55 to 1,160 s each on 4 vCPUs (AMD EPYC, Intel Xeon).", "relaxations with a learned potential, and not DFT (48 atoms): 8 s on one shared H100.", "relaxations with the learned potential PET-MAD, and not DFT (48 atoms): 71 s on 16 vCPUs (AMD EPYC).", "r²SCAN+rVV10 single point in our DFT code, 6 runs (108 atoms): 36 to 154 s each on 16 vCPUs (AMD EPYC).", "r²SCAN+rVV10 relaxation in our DFT code, 7 runs (108 atoms): 80 to 214 s each on 16 vCPUs (AMD EPYC).", "HSE06 single point in our DFT code (108 atoms): 14 s on one H200.", "HSE06 relaxation in our DFT code, 8 runs (108 atoms): 15 to 41 s each on one H200.", "HSE06 search for a lower electronic state in our DFT code, 4 runs (108 atoms): 41 to 68 s each on one H200.", "r²SCAN+rVV10 search for a lower electronic state in our DFT code, 5 runs (108 atoms): 302 to 912 s each on 16 vCPUs (AMD EPYC, Intel Xeon).", "screened hybrid single point in our DFT code (108 atoms): 24 s on one H100.", "screened hybrid single point with a search for a lower electronic state in our DFT code, 4 runs (108 atoms): 46 to 107 s each on one H200.", "rev-vdW-DF2 single point in our DFT code (108 atoms): 27 s on 16 vCPUs (AMD EPYC).", "rev-vdW-DF2 relaxation with a search for a lower electronic state in our DFT code, 4 runs (108 atoms): 85 to 292 s each on 16 vCPUs (AMD EPYC, Intel Xeon).", "r²SCAN+rVV10 spin–orbit single point in our DFT code (108 atoms): 14 s on one H100.", "r²SCAN+rVV10 spin–orbit single point with a search for a lower electronic state in our DFT code, 4 runs (108 atoms): 19 to 44 s each on one H200.", "HSE06 search for a lower electronic state in our DFT code (108 atoms): 103 s on one H100."]}